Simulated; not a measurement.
{"formula": "Ga4Se3S", "space_group": "P6_3mc", "property": "refractive index and optical absorption", "method": {"name": "r²SCAN+rVV10 by independent particles, moved to HSE06's gap, without excitons, local fields, phonons or spin–orbit coupling", "program": "dft", "known_error": "In our tests on 54 crystals with direct gaps over 1.2 eV, it missed the refractive index measured below the gap by 3% on average, while Abbe numbers were about a quarter too high, and absorption near the edge was often only half the measured."}, "notes": ["Local fields would lower the index and the absorption most for light polarised perpendicular to its layers. In our tests on four layered semiconductors, that index less the one within the layers was 0.2 to 0.6 too high, so a large birefringence may be half the real one, and a small one many times too small or of the wrong sign.", "The onsets share the error of HSE06's gap. In our tests on 150 semiconductors to which it gave 1 to 4 eV, HSE06 missed the measured gap by 0.3 eV on average, and was up to about 1 eV too narrow in ionic ones.", "The remaining notes are on the crystal's structure and ground state.", "The gap in r²SCAN+rVV10 is typically 20 to 30% too narrow, by our tests."], "caution": "Some of these results are doubtful; see the notes after them.", "structure": {"cell": {"a": 3.712, "c": 31.907}, "sites": [["Ga", "2a", 0, 0, 0], ["Ga", "2a", 0, 0, 0.0763], ["Ga", "2b", "1/3", "2/3", 0.2467], ["Ga", "2b", "1/3", "2/3", 0.3228], ["Se", "2a", 0, 0, 0.2098], ["Se", "2a", 0, 0, 0.3597], ["Se", "2b", "1/3", "2/3", 0.9632], ["S", "2b", "1/3", "2/3", 0.108]], "relaxed_in": "r²SCAN+rVV10", "starting_structure": "a calculated one, made by putting other elements into a structure from the Materials Project or the Crystallography Open Database and relaxing it with the learned potential PET-OMat"}, "values": {"refractive_index_at_long_wavelengths": 2.63, "electronic_permittivity": 6.91, "refractive_index_at_589_nm": 2.85, "refractive_index_at_589_nm_by_polarisation": {"across c": 2.82, "along c": 2.89}, "birefringence_at_long_wavelengths": 0.05, "birefringence_at_589_nm": 0.067, "abbe_number": null, "onset_of_direct_absorption_at_1_per_μm_eV": 2.21, "onset_above_band_gap_eV": 0.23, "onset_of_direct_absorption_at_10_per_μm_eV": 3.67, "direct_absorption_at_589_nm_per_μm": 0.76, "efficiency_of_an_ideal_solar_cell_0.5_μm_thick_by_direct_absorption_percent": 15.9}, "measured": ["Measured on Ga4Se3S (alloy, P-6m2): refractive index 2.78 (in the basal plane, 300 K, near-normal reflectance)."], "ground_state": {"method": "r²SCAN+rVV10", "program": "dft", "energy_above_hull_meV_per_atom": 8, "magnetic_order": "none"}, "notes_on_the_results": {"notes": ["Every transition is moved up by 0.45 eV, which makes the least direct gap 1.99 eV, as in HSE06. That is also its band gap, to within 0.02 eV.", "The transition across r²SCAN+rVV10's least direct gap, at Γ, is allowed: its Kane energy 2|p|²/m is 2.51 eV, as a mean over polarisations (0.00 across c and 7.5 along c).", "Some polarisation reaches 1 per μm at 2.02 eV, and at 3.09 eV all of them do, a spread of 1.08 eV. By axis, it is first reached at 3.09 eV across c and 2.02 eV along c.", "Up to 9 eV, the mean ε₂, smoothed, has peaks of 17 at 5.4 eV and 9.1 at 7.5 eV.", "Light of 589 nm lies above the direct gap, so the index there is the real part of a complex one, which we haven't tested and which can change fast with the wavelength. The mean index rises by 0.1297 from 656 to 486 nm, for an Abbe number of 14.2, which doesn't count, since the crystal absorbs at or near those wavelengths.", "Sunlight (AM1.5G) offers 15.0 mA/cm² above the band gap of 1.98 eV, of which a film 500 nm thick on a mirror, with no reflection at its front, absorbs 10.3. With only the radiative loss of a perfect absorber with that gap, a film's efficiency would be 15.9%."]}, "run_times": {"this_property": ["HSE06 single point with band energies (16 atoms, 36 k-points, bands at 3 k-points): 62 s on 16 vCPUs (AMD EPYC).", "r²SCAN+rVV10 single point with independent-particle optics, 2 runs (16 atoms, 64 k-points): 49 s (1 k-point for the optics, 28 empty bands) and 11 min (71 empty bands) on 4 vCPUs (AMD EPYC).", "Together these used 63 vCPU-minutes."]}}